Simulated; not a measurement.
{"material": "amorphous SiO₂/largely crystalline HfO₂ with an oxide layer of 75% Sr and 25% In", "family": "dipole layers between amorphous silica and largely crystalline hafnia", "design": {"dopant": "Sr", "codopant": "In", "share": 25}, "added_cations_1e14_per_cm2": {"In": 1.81, "Sr": 5.44}, "method": "Learned potentials made this structure. NEP89 quenched the two films, and PET-MAD relaxed them, and then, with every mass set to 25 u, melted the middle of the stack at 5000 K, held it at 3200 K for 4.5 ps, cooled it to 1400 K in 9 ps and then to 100 K, and relaxed it. r²SCAN at 500 eV (PAW, Γ point, dipole correction) then relaxed it for up to 12 steps, towards 0.12 eV/Å. Atoms tagged 0 stayed where the potentials put them, and those tagged 2 moved as one body. The undoped stacks' and crystalline oxides' values were calculated beforehand in the DFT code, with the same PAW files. A threshold shift is the vacuum step of a blank, which is the same stack with a layer of HfO₂, less this stack's.", "check_against_measurements": "This method missed its check: for six elements, differences between mean shifts were 0.32 V off, where 0.25 was allowed and predicting no change gives 0.44. That supports a large change's direction, and not its size. The other quantities are unchecked. No measured shift was compared for In. Measured with Sr alone, in other stacks: the most negative of five caps of unknown dose (Kirsch et al., Applied Physics Letters, 2008), whose shifts were 0.25 to 0.6 V in size (Sivasubramani et al., VLSI Symposium 2007).", "limits": "There is no silicon channel, gate metal or fixed charge, and the layer was put at the interface by hand. The potentials have no explicit long-range electrostatics. PET-MAD's energies favour large dipoles more than r²SCAN's do, so it probably exaggerates differences between layers. The slab's free faces can set its gap. The melt's height is fixed by an assumed volume for each oxide, which the added thickness mostly repeats.", "note": "This is one small glass. Its step scatters from glass to glass by 0.6 to 1.2 V, depending on the layer, so only the mean of many is a prediction. A state's shares are as the DFT code divides it among the atoms, and another division would give other shares.", "zero_of_the_shifts": "The blank only adds HfO₂ to HfO₂, which should shift nothing, yet its vacuum step lies 0.26 ± 0.05 V from that of the stack with no layer, for an unknown cause. So the zero of these shifts is unsure by about that much, and those from the blank were mostly more negative than the measured ones.", "threshold_shift_of_all_cells_V": {"mean": -1.067, "standard_error": 0.08, "cells": 127, "mean_from_the_stack_with_no_layer": -0.805}, "r2SCAN": {"vacuum_step_hafnia_less_silica_eV": -1.097, "slab_gap_eV": 3.542, "highest_filled_state_shares": {"O": 0.95, "Si": 0.03, "Hf": 0.0, "Sr": 0.02, "In": 0.0}, "lowest_empty_state_shares": {"O": 0.55, "Si": 0.07, "Hf": 0.08, "Sr": 0.06, "In": 0.24}, "threshold_shift_V": -0.005, "largest_force_left_eV_per_angstrom": 0.115, "dopants": {"In": {"effective_coordination_number": 5.37, "oxygen_bond_angstrom": 2.17, "share_of_its_oxygens_on_Si": 0.25, "share_of_its_oxygens_on_Hf": 0.75}, "Sr": {"effective_coordination_number": 4.48, "oxygen_bond_angstrom": 2.468, "share_of_its_oxygens_on_Si": 0.54, "share_of_its_oxygens_on_Hf": 0.5}}, "Si_O_Si_bridges": 44, "oxygens_on_one_Si": 8, "O_O_bonds": 0}, "structure_from_the_learned_potentials": {"cell_angstrom": [10.5, 10.5, 29.0], "elements": "O Si O Si O O Si Si O Si O Si O O O O Si O O O O Si Si O O O Si O O O O O Si O O O O Si O O O O Si O O Si Si Si O O O Si O O Si O O O O O O Si Si O O O O O Si Si Si Si O O O O O Hf O Hf O Hf O O O O Hf O O O Hf O O O Hf Hf O O O O O Hf O O O Hf O O O O O Hf Hf Hf Hf Hf Hf O O Hf O O O O Hf Hf O Hf O O Hf O Hf O O O O Hf Hf Hf O O O O O O O Sr Sr Sr In Sr O In O O Sr O O Sr O", "tags": "11000111100000111010100001100110101010001001010000001100100111111111110012121112111122121221121111122122122212211212212221221212222211112212121111111111111111111", "positions_angstrom": [[3.908, 10.275, 12.864], [6.485, 2.649, 11.149], [5.775, 4.204, 5.503], [0.482, 7.724, 6.146], [7.397, 4.171, 7.513], [2.755, 3.394, 9.865], [5.71, 10.35, 10.78], [2.482, 9.66, 12.548], [5.102, 3.457, 11.496], [7.151, 4.893, 6.066], [1.87, 5.605, 8.382], [2.647, 4.184, 8.392], [4.549, 8.046, 6.404], [10.038, 4.964, 7.378], [6.867, 2.755, 9.605], [7.821, 7.98, 10.037], [5.048, 6.529, 9.874], [0.224, 9.252, 5.602], [7.799, 7.647, 12.837], [6.677, 8.81, 7.517], [6.044, 1.175, 11.646], [1.114, 0.074, 6.055], [10.056, 5.0, 5.747], [2.691, 8.866, 8.307], [0.391, 0.531, 7.423], [0.979, 6.311, 11.942], [3.629, 4.065, 11.124], [0.072, 7.45, 7.722], [1.223, 1.496, 5.273], [10.427, 3.758, 11.545], [1.318, 0.207, 12.897], [8.544, 4.627, 5.242], [3.309, 9.14, 9.777], [0.797, 4.043, 5.266], [2.762, 3.827, 12.462], [3.434, 2.932, 5.558], [6.775, 10.317, 9.566], [5.918, 7.465, 7.035], [4.088, 4.281, 7.657], [10.306, 6.548, 5.264], [1.377, 6.031, 14.48], [8.363, 1.619, 7.608], [0.286, 5.98, 8.402], [9.605, 3.59, 14.051], [2.669, 10.062, 6.108], [8.741, 8.155, 14.063], [9.507, 0.617, 8.23], [7.537, 9.067, 8.863], [5.611, 6.534, 8.328], [2.092, 7.518, 6.094], [8.942, 9.605, 8.335], [4.738, 3.371, 6.46], [7.714, 3.082, 12.124], [9.819, 1.172, 9.683], [7.131, 2.637, 7.998], [1.788, 3.089, 7.52], [8.925, 5.443, 12.21], [5.706, 2.26, 7.231], [6.842, 6.506, 6.098], [8.376, 9.621, 14.583], [4.268, 10.448, 9.992], [9.061, 3.832, 12.568], [1.09, 7.157, 13.351], [3.954, 5.426, 10.306], [8.797, 7.117, 15.328], [2.355, 8.171, 13.306], [4.258, 7.898, 10.072], [2.174, 9.341, 10.908], [7.01, 7.779, 11.454], [10.296, 5.428, 11.326], [1.808, 2.898, 5.882], [3.081, 8.616, 6.742], [5.727, 5.068, 15.554], [2.012, 9.025, 23.754], [8.878, 0.194, 20.14], [5.512, 9.023, 23.75], [5.492, 10.306, 20.131], [0.323, 7.706, 19.965], [8.135, 6.254, 17.72], [3.763, 2.625, 23.316], [1.407, 2.746, 19.214], [4.014, 0.997, 19.462], [5.562, 2.038, 15.53], [9.349, 2.678, 19.228], [3.765, 4.095, 21.925], [7.265, 4.093, 21.934], [5.102, 3.591, 16.624], [2.021, 6.582, 23.698], [3.58, 7.984, 17.432], [0.262, 4.098, 21.937], [7.262, 2.621, 23.32], [8.686, 7.929, 19.825], [6.939, 0.831, 18.287], [9.012, 6.581, 23.705], [4.11, 7.101, 19.147], [0.182, 4.386, 19.109], [0.179, 6.537, 18.419], [8.052, 9.153, 17.489], [1.957, 5.146, 20.1], [2.016, 3.773, 23.746], [7.266, 1.368, 21.734], [2.062, 9.332, 17.89], [3.771, 6.623, 21.74], [0.255, 1.372, 21.739], [0.943, 0.841, 17.464], [5.515, 5.212, 22.222], [0.26, 9.343, 21.94], [7.265, 6.621, 21.743], [6.02, 7.874, 19.163], [3.761, 9.343, 21.933], [9.01, 3.772, 23.754], [7.384, 6.308, 19.526], [0.207, 1.033, 19.437], [3.764, 7.874, 23.326], [1.863, 2.644, 17.033], [0.262, 7.876, 23.333], [9.012, 5.213, 22.23], [2.121, 0.275, 20.032], [5.514, 1.329, 23.686], [7.263, 7.873, 23.33], [3.761, 1.368, 21.734], [3.668, 0.057, 17.76], [7.265, 9.34, 21.935], [5.514, 6.579, 23.699], [9.436, 7.779, 17.172], [0.261, 2.625, 23.324], [0.468, 4.071, 17.138], [5.514, 10.457, 22.217], [0.265, 6.624, 21.748], [9.01, 9.024, 23.758], [2.011, 10.46, 22.223], [5.51, 3.771, 23.746], [7.348, 9.553, 19.347], [10.293, 8.112, 13.497], [4.023, 5.444, 18.025], [9.012, 5.173, 20.147], [2.011, 1.333, 23.69], [9.011, 10.46, 22.223], [7.257, 2.395, 19.365], [2.016, 5.214, 22.224], [6.799, 3.625, 17.886], [9.009, 1.33, 23.697], [1.47, 2.104, 15.058], [5.515, 5.473, 20.126], [2.318, 8.056, 19.627], [5.304, 2.592, 19.995], [0.74, 8.648, 16.459], [0.14, 0.09, 14.978], [8.1, 4.77, 15.894], [3.963, 1.946, 13.765], [3.814, 4.09, 19.637], [3.61, 6.347, 15.71], [6.156, 6.44, 11.064], [1.359, 3.984, 14.268], [6.044, 9.056, 11.686], [10.085, 5.852, 9.818], [1.155, 1.543, 10.809], [3.695, 2.649, 18.047], [3.141, 3.86, 15.738], [6.437, 10.375, 16.044], [0.196, 9.384, 18.918]]}, "structure_after_r2SCAN": {"cell_angstrom": [10.5, 10.5, 29.0], "elements": "O Si O Si O O Si Si O Si O Si O O O O Si O O O O Si Si O O O Si O O O O O Si O O O O Si O O O O Si O O Si Si Si O O O Si O O Si O O O O O O Si Si O O O O O Si Si Si Si O O O O O Hf O Hf O Hf O O O O Hf O O O Hf O O O Hf Hf O O O O O Hf O O O Hf O O O O O Hf Hf Hf Hf Hf Hf O O Hf O O O O Hf Hf O Hf O O Hf O Hf O O O O Hf Hf Hf O O O O O O O Sr Sr Sr In Sr O In O O Sr O O Sr O", "tags": "11000111100000111010100001100110101010001001010000001100100111111111110012121112111122121221121111122122122212211212212221221212222211112212121111111111111111111", "positions_angstrom": [[3.922, 10.292, 12.826], [6.484, 2.664, 11.133], [5.775, 4.204, 5.503], [0.482, 7.724, 6.146], [7.397, 4.171, 7.513], [2.771, 3.389, 9.844], [5.701, 10.362, 10.776], [2.498, 9.67, 12.516], [5.108, 3.485, 11.442], [7.151, 4.893, 6.066], [1.87, 5.605, 8.382], [2.647, 4.184, 8.392], [4.549, 8.046, 6.404], [10.038, 4.964, 7.378], [6.879, 2.751, 9.595], [7.795, 7.959, 10.008], [5.03, 6.529, 9.857], [0.224, 9.252, 5.602], [7.782, 7.609, 12.77], [6.677, 8.81, 7.517], [6.044, 1.191, 11.635], [1.114, 0.074, 6.055], [10.056, 5.0, 5.747], [2.691, 8.866, 8.307], [0.391, 0.531, 7.423], [1.06, 6.282, 11.837], [3.619, 4.091, 11.109], [0.072, 7.45, 7.722], [1.223, 1.496, 5.273], [10.422, 3.721, 11.421], [1.33, 0.222, 12.809], [8.544, 4.627, 5.242], [3.322, 9.15, 9.764], [0.797, 4.043, 5.266], [2.751, 3.884, 12.426], [3.434, 2.932, 5.558], [6.773, 10.314, 9.567], [5.918, 7.465, 7.035], [4.088, 4.281, 7.657], [10.306, 6.548, 5.264], [1.223, 6.12, 14.413], [8.363, 1.619, 7.608], [0.286, 5.98, 8.402], [9.652, 3.426, 13.986], [2.669, 10.062, 6.108], [8.808, 8.344, 13.8], [9.507, 0.617, 8.23], [7.537, 9.067, 8.863], [5.611, 6.534, 8.328], [2.092, 7.518, 6.094], [8.942, 9.605, 8.335], [4.738, 3.371, 6.46], [7.724, 3.105, 12.091], [9.818, 1.172, 9.68], [7.131, 2.637, 7.998], [1.788, 3.089, 7.52], [9.041, 5.402, 12.305], [5.706, 2.26, 7.231], [6.842, 6.506, 6.098], [8.429, 9.855, 14.145], [4.265, 10.472, 9.973], [9.135, 3.753, 12.51], [1.074, 7.19, 13.213], [3.915, 5.451, 10.273], [8.901, 7.432, 15.131], [2.378, 8.167, 13.255], [4.293, 7.925, 10.043], [2.186, 9.322, 10.884], [6.974, 7.77, 11.412], [10.34, 5.4, 11.299], [1.808, 2.898, 5.882], [3.081, 8.616, 6.742], [5.674, 5.452, 15.34], [1.984, 9.056, 23.435], [8.871, 0.206, 19.842], [5.484, 9.054, 23.43], [5.375, 10.364, 19.76], [0.359, 7.649, 19.645], [8.142, 6.403, 17.328], [3.735, 2.656, 22.997], [1.487, 2.753, 18.949], [4.007, 1.208, 19.243], [5.704, 2.398, 15.288], [9.37, 2.738, 18.956], [3.737, 4.126, 21.606], [7.237, 4.124, 21.615], [5.136, 3.916, 16.376], [1.993, 6.613, 23.379], [3.721, 8.398, 17.234], [0.234, 4.128, 21.618], [7.234, 2.652, 23.001], [8.699, 7.96, 19.376], [6.902, 1.048, 18.058], [8.984, 6.612, 23.386], [4.155, 7.349, 18.888], [0.211, 4.389, 18.716], [0.202, 6.53, 18.062], [8.052, 9.38, 17.163], [1.873, 5.211, 19.79], [1.988, 3.804, 23.426], [7.239, 1.399, 21.415], [2.013, 9.505, 17.642], [3.743, 6.654, 21.42], [0.227, 1.402, 21.42], [0.709, 0.911, 17.224], [5.487, 5.243, 21.903], [0.232, 9.374, 21.621], [7.238, 6.652, 21.424], [6.102, 7.965, 18.882], [3.733, 9.374, 21.614], [8.983, 3.803, 23.434], [7.392, 6.311, 19.126], [0.147, 1.078, 19.171], [3.736, 7.905, 23.007], [2.091, 2.452, 16.891], [0.234, 7.907, 23.014], [8.985, 5.244, 21.91], [2.094, 0.286, 19.715], [5.486, 1.36, 23.367], [7.235, 7.904, 23.011], [3.734, 1.399, 21.415], [3.277, 0.616, 17.37], [7.237, 9.371, 21.616], [5.486, 6.61, 23.38], [9.468, 7.97, 17.027], [0.233, 2.656, 23.005], [0.632, 3.982, 16.787], [5.486, 10.488, 21.898], [0.237, 6.655, 21.429], [8.983, 9.055, 23.439], [1.983, 10.491, 21.903], [5.482, 3.802, 23.427], [7.326, 9.658, 19.004], [10.305, 8.188, 13.144], [3.961, 5.757, 17.752], [9.022, 5.229, 19.803], [1.983, 1.364, 23.371], [8.983, 10.491, 21.904], [7.229, 2.606, 19.148], [1.988, 5.244, 21.904], [6.783, 3.974, 17.792], [8.981, 1.361, 23.378], [1.708, 2.074, 14.908], [5.497, 5.58, 19.825], [2.296, 8.118, 19.328], [5.31, 2.708, 19.857], [0.819, 8.777, 16.183], [0.104, 0.31, 14.817], [8.016, 5.179, 15.341], [3.929, 2.04, 13.669], [3.816, 4.333, 19.343], [3.525, 6.669, 15.492], [6.127, 6.427, 11.054], [1.292, 4.063, 14.512], [6.026, 9.057, 11.667], [10.051, 5.851, 9.806], [1.204, 1.529, 10.746], [3.89, 2.904, 17.85], [3.208, 4.008, 15.59], [6.686, 10.744, 15.668], [0.145, 9.341, 18.594]]}, "run_times": ["melt and quench of 2 cells with the learned potential PET-MAD, 64 runs (161 atoms): 3,834 to 8,552 s each on 4 vCPUs (AMD EPYC).", "r²SCAN relaxation, 128 runs (161 atoms): 103 to 1,333 s each on 16 vCPUs (AMD EPYC, Intel Xeon).", "HSE06 single point, 4 runs (161 atoms): 414 to 574 s each on 16 vCPUs (AMD EPYC)."]}